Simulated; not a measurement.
{"material": "amorphous B₄₅C₂₈Si₁₄N₁₃ at 1.925 g/cm³", "family": "covalent amorphous films", "design": {"base": "B", "second": "C", "second_percent": 28, "third": "N", "third_percent": 13, "fourth": "Si", "fourth_percent": 14, "packing": 68}, "nominal_atomic_percent": {"B": 45.0, "C": 28.0, "N": 13.0, "Si": 14.0}, "method": "One cell of this glass, which learned potentials quenched from the melt and DFT then relaxed. One cell's values scatter about the glass's. Springs hindered gas molecules from forming while it was hot, and where there is Si they also hinder any O from bonding to C or H. The density is an input. So fast a quench leaves far more dangling bonds than a real film has, and the composition may really crystallise or unmix. VASP then calculated the cells in r²SCAN+rVV10 at one k-point, without spin. A cell counts as relaxed if no force is over 0.15 eV/Å. A learned potential proposes how the ions follow a strain or a field, and directions in which it slides are pinned. That can leave one cell's modulus a fifth too high. The moduli are Voigt's averages, an upper bound. Neighbours are counted within 0.4 Å of the sum of their covalent radii but not across four-membered rings, and their means are over the atoms other than hydrogen. The mean bond length averages each kind of bond's median, and leaves out bonds to hydrogen. The formation energy is from the elements' crystals and molecules, whose runs had their own cutoff and k-meshes, with no correction. The electrons' responses are plain r²SCAN's. The spectrum is of independent electrons on a finer mesh, with the empty bands raised by HSE06's shift. The index is at 633 nm, from ε∞ in a finite field, with that spectrum's dispersion. A defect's absorption can pull a cell's index below √ε∞.", "check_against_measurements": {"summary": "Against measurements on deposited films, at their measured densities, this method's mean error, and its root-mean-square error in a change, were: Young's modulus 15% high and 31% (9 cases, and 4 with no value); index 31% high and 76% (10 cases, and 7 with no value); dielectric constant κ 4% low and 23% (13 cases, and 1 with no value). Over amorphous materials of all sorts, they were 1% high and 2% for 50 bond lengths, and 1% high and 13% for 53 coordination numbers. The index did no better than predicting no change. No formation energy or thermal conductivity was compared.", "properties": {"Young's modulus": {"bar": "missed, with an error in a change of 31%, against a bar of 22% and 143% for predicting no change", "least_change_taken_as_resolved": "37%"}, "dielectric constant κ": {"bar": "missed, with an error in a change of 23%, against a bar of 15% and 40% for predicting no change", "least_change_taken_as_resolved": "27%"}, "mean bond length": {"bar": "missed, with an error in a change of 2.7% among films, against a bar of 2% and 22% for predicting no change", "least_change_taken_as_resolved": "4%"}, "mean coordination number": {"bar": "missed, with an error in a change of 13% (15% among films), against a bar of 10% and 69% for predicting no change", "least_change_taken_as_resolved": "17%"}}, "failed": {"refractive index": "an error in a change of 76%, against a bar of 3.5% and 18% for predicting no change"}}, "atoms_in_the_cell": {"B": 45, "C": 28, "N": 13, "Si": 14}, "density_g_per_cm3": 1.925, "youngs_modulus_gpa": 174.681, "mean_coordination": 3.34, "mean_bond_length_angstrom": 1.676, "formation_energy_ev_per_atom": -0.033, "pressure_gpa": -5.123, "bulk_modulus_gpa": 111.974, "shear_modulus_gpa": 70.436, "hse06_gap_between_levels_at_gamma_ev": 0.483, "failures": ["It gave no response to a field. Its ε∞ was very uneven or far too large, as a level in the gap can make it, and is left out."], "structure_from_the_learned_potential": {"cubic_cell_side_angstrom": 10.644, "positions_angstrom": {"B": [[5.966, 3.931, 9.906], [4.321, 5.153, 0.501], [2.149, 6.393, 1.226], [6.688, 5.943, 8.121], [2.314, 1.014, 1.696], [7.326, 10.107, 4.893], [3.364, 10.125, 7.206], [8.172, 0.136, 9.306], [6.742, 8.182, 6.602], [10.449, 1.062, 8.852], [4.129, 2.482, 2.73], [6.193, 1.193, 3.685], [2.82, 3.884, 8.054], [6.025, 9.309, 0.637], [4.328, 2.399, 0.601], [4.236, 10.463, 0.421], [8.975, 8.854, 3.322], [7.701, 8.78, 0.323], [8.371, 10.167, 1.437], [7.788, 4.942, 5.66], [8.157, 4.836, 2.424], [2.202, 3.707, 1.257], [3.858, 7.481, 6.34], [5.436, 5.165, 6.125], [9.233, 3.533, 3.753], [6.467, 9.136, 3.099], [0.146, 2.262, 2.201], [9.136, 2.903, 6.296], [5.644, 4.159, 1.988], [6.56, 3.254, 7.525], [8.539, 1.701, 7.322], [9.193, 6.338, 3.779], [8.881, 1.004, 3.331], [7.612, 2.16, 5.34], [4.292, 10.434, 2.812], [0.147, 5.033, 2.08], [2.282, 8.952, 1.404], [6.585, 6.345, 10.582], [4.235, 7.665, 0.5], [0.173, 10.349, 2.107], [5.792, 1.274, 9.568], [9.094, 6.895, 9.873], [7.485, 7.572, 5.166], [1.543, 3.083, 8.481], [0.155, 7.615, 2.166]], "C": [[6.502, 7.51, 7.963], [7.641, 8.781, 4.116], [7.029, 1.982, 6.769], [7.549, 0.971, 4.256], [9.532, 4.958, 3.028], [5.857, 2.804, 8.879], [2.8, 5.054, 0.713], [0.276, 2.563, 8.924], [3.071, 2.407, 1.537], [6.487, 9.762, 6.154], [3.179, 10.308, 1.634], [9.376, 10.301, 2.682], [7.788, 7.315, 10.621], [4.752, 9.052, 10.532], [6.723, 4.821, 6.975], [8.181, 6.255, 4.957], [3.623, 8.899, 6.285], [4.191, 6.074, 6.182], [8.371, 3.517, 5.078], [4.818, 1.207, 3.253], [0.657, 3.612, 1.518], [5.117, 6.414, 0.378], [8.739, 9.946, 10.563], [4.183, 0.779, 7.376], [0.623, 10.442, 9.223], [6.923, 9.686, 1.7], [0.705, 8.994, 1.498], [6.615, 0.034, 8.973]], "N": [[9.619, 2.26, 3.107], [5.129, 3.752, 0.51], [0.81, 6.331, 1.835], [2.886, 7.662, 1.084], [9.026, 0.918, 8.426], [5.063, 9.279, 3.497], [10.288, 7.649, 9.646], [4.785, 1.159, 10.63], [4.7, 3.842, 3.062], [0.879, 0.997, 1.977], [6.841, 5.154, 9.636], [6.96, 4.554, 2.094], [9.697, 7.601, 3.122]], "Si": [[4.449, 4.168, 4.74], [6.174, 8.856, 9.262], [0.07, 3.844, 10.343], [1.839, 9.523, 8.389], [5.003, 9.237, 5.215], [2.006, 5.144, 9.567], [10.027, 3.96, 7.714], [10.448, 9.271, 10.374], [2.746, 4.84, 6.252], [6.029, 0.478, 7.256], [4.129, 2.42, 8.084], [1.043, 7.2, 8.651], [0.573, 5.812, 6.723], [8.779, 4.972, 9.475]]}}, "structure_relaxed_by_dft": {"cubic_cell_side_angstrom": 10.644, "positions_angstrom": {"B": [[5.959, 3.937, 9.908], [4.314, 5.179, 0.485], [2.143, 6.407, 1.21], [6.716, 5.952, 8.136], [2.308, 1.022, 1.699], [7.325, 10.118, 4.913], [3.396, 10.114, 7.167], [8.166, 0.116, 9.287], [6.726, 8.185, 6.626], [10.448, 1.012, 8.828], [4.142, 2.478, 2.724], [6.187, 1.183, 3.726], [2.794, 3.874, 8.092], [5.995, 9.357, 0.596], [4.327, 2.414, 0.63], [4.213, 10.478, 0.423], [8.97, 8.862, 3.328], [7.651, 8.792, 0.348], [8.349, 10.142, 1.425], [7.823, 4.949, 5.655], [8.171, 4.864, 2.384], [2.209, 3.704, 1.273], [3.852, 7.421, 6.28], [5.452, 5.12, 6.165], [9.198, 3.54, 3.721], [6.485, 9.141, 3.105], [0.135, 2.264, 2.198], [9.166, 2.857, 6.283], [5.647, 4.175, 1.991], [6.582, 3.26, 7.532], [8.56, 1.635, 7.255], [9.198, 6.351, 3.774], [8.864, 0.994, 3.32], [7.66, 2.167, 5.348], [4.301, 10.438, 2.809], [0.145, 5.046, 2.07], [2.277, 8.969, 1.396], [6.601, 6.344, 10.596], [4.23, 7.691, 0.476], [0.156, 10.359, 2.101], [5.779, 1.29, 9.574], [9.101, 6.889, 9.907], [7.476, 7.579, 5.17], [1.499, 3.094, 8.518], [0.151, 7.628, 2.157]], "C": [[6.524, 7.517, 7.995], [7.649, 8.794, 4.133], [7.054, 2.005, 6.765], [7.563, 0.978, 4.262], [9.529, 4.974, 2.996], [5.828, 2.825, 8.868], [2.794, 5.054, 0.702], [0.26, 2.503, 8.96], [3.056, 2.416, 1.559], [6.505, 9.782, 6.18], [3.163, 10.313, 1.652], [9.363, 10.293, 2.67], [7.822, 7.31, 0.027], [4.693, 9.097, 10.492], [6.747, 4.831, 6.989], [8.22, 6.278, 4.972], [3.649, 8.838, 6.291], [4.19, 6.002, 6.089], [8.406, 3.546, 5.075], [4.822, 1.212, 3.242], [0.656, 3.617, 1.52], [5.112, 6.436, 0.342], [8.727, 9.97, 10.555], [4.184, 0.782, 7.369], [0.635, 10.407, 9.202], [6.905, 9.636, 1.697], [0.701, 9.012, 1.497], [6.61, 0.073, 8.991]], "N": [[9.589, 2.26, 3.079], [5.132, 3.761, 0.526], [0.808, 6.337, 1.823], [2.881, 7.671, 1.07], [9.037, 0.855, 8.373], [5.091, 9.307, 3.528], [10.307, 7.639, 9.657], [4.776, 1.185, 10.64], [4.716, 3.836, 3.072], [0.868, 1.001, 1.97], [6.871, 5.144, 9.646], [6.956, 4.6, 2.094], [9.701, 7.613, 3.122]], "Si": [[4.433, 4.176, 4.749], [6.134, 8.886, 9.26], [0.043, 3.797, 10.369], [1.859, 9.506, 8.351], [5.069, 9.155, 5.246], [2.018, 5.135, 9.578], [10.007, 3.954, 7.719], [10.441, 9.262, 10.387], [2.72, 4.81, 6.284], [6.047, 0.516, 7.266], [4.087, 2.399, 8.121], [1.047, 7.184, 8.654], [0.531, 5.81, 6.687], [8.795, 4.994, 9.489]]}}, "run_times": ["melt and quenches on learned NEPs in LAMMPS, and an anneal on PET-MAD-S 1.6, 6 runs (100 atoms): 4,267 to 4,851 s each on 4 vCPUs (AMD EPYC).", "r²SCAN+rVV10 relaxation in VASP, 6 runs (100 atoms): 500 to 1,047 s each on 16 vCPUs (AMD EPYC).", "r²SCAN response to a field in VASP, 2 runs (100 atoms): 644 to 1,962 s each on 16 vCPUs (AMD EPYC, Intel Xeon).", "r²SCAN response to a field in VASP (again, by damped steps, as the Born charges had missed their sum rule), with no result: 5,460 s on 16 vCPUs (Intel Xeon).", "r²SCAN+rVV10 elastic constants in VASP, 6 runs (100 atoms): 838 to 1,247 s each on 16 vCPUs (AMD EPYC, Intel Xeon).", "HSE06 levels in VASP, 4 runs (100 atoms): 89 to 106 s each on 16 vCPUs (AMD EPYC, Intel Xeon).", "r²SCAN optical spectrum in VASP, 4 runs (100 atoms): 319 to 674 s each on 16 vCPUs (AMD EPYC).", "r²SCAN response to a field in VASP (again, by damped steps, as the Born charges had missed their sum rule) (100 atoms): 3,719 s on 16 vCPUs (Intel Xeon).", "r²SCAN+rVV10 force constants in VASP (100 atoms): 421 s on 16 vCPUs (Intel Xeon).", "r²SCAN response to a field in VASP, with no result, 2 runs: 48 to 86 s each on 16 vCPUs (AMD EPYC, Intel Xeon)."]}